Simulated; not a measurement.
{"formula": "EuY3Se4", "space_group": "Pmmm", "property": "magnetic ground state among collinear orders", "method": {"name": "r²SCAN", "program": "dft", "known_error": "On compounds whose moments are Eu's in our tests, it told rightly whether a magnet has a net moment or is an antiferromagnet in 40 of 65, gave a net moment to 25 of the 51 antiferromagnets, and gave moments to all 6 that have no magnetic order. Its competing phases and elements may have used any of our builds. Put on one zero, their energies agreed within 0.13 meV per atom in nine of ten, but about one magnetic run in fifty ended in another state."}, "notes": ["The moments are spins alone, and a site's is that within a sphere whose radius is about 0.4 of its atom's shortest bond.", "r²SCAN puts Eu's filled 4f levels too high, which narrows the gap of a compound of divalent Eu or closes it, and its volume can be 5% too small.", "r²SCAN can choose the wrong magnetic order in a metal."], "caution": "Some of these results are doubtful; see the notes after them.", "structure": {"cell": {"a": 4.115, "b": 5.833, "c": 8.266}, "sites": [["Eu", "1a", 0, 0, 0], ["Y", "1c", 0, 0, 0.5], ["Y", "2t", 0.5, 0.5, 0.2592], ["Se", "1e", 0, 0.5, 0], ["Se", "1g", 0, 0.5, 0.5], ["Se", "2s", 0.5, 0, 0.2582]], "relaxed_in": "r²SCAN", "starting_structure": "a calculated one, made by putting other elements into a structure from the Materials Project or the Crystallography Open Database and relaxing it with the learned potential PET-OMat"}, "values": {"magnetic_order": "antiferromagnetic", "kind_of_order_is_decided_in_this_method": true, "net_moment_μB_per_formula_unit": 0.0, "site_moments_μB": {"Eu": [6.79, -6.79]}, "list_of_orders": [{"order": "the ground state's order (spins opposed in none of the Eu–Eu pairs at 4.12 Å, all at 5.83 Å and all at 8.27 Å)", "energy_meV_per_magnetic_atom": -5.6}, {"order": "spins opposed in none of the Eu–Eu pairs at 4.12 Å, all at 5.83 Å and none at 8.27 Å", "energy_meV_per_magnetic_atom": -1.3}, {"order": "spins opposed in none of the Eu–Eu pairs at 4.12 Å, none at 5.83 Å and all at 8.27 Å", "energy_meV_per_magnetic_atom": -0.7}, {"order": "parallel spins", "energy_meV_per_magnetic_atom": 0}]}, "ground_state": {"method": "r²SCAN", "program": "dft", "energy_above_hull_meV_per_atom": 12}, "notes_on_the_results": {"notes": ["By their coarse meshes of k-points, the list's energies can be several meV off.", "Spins are parallel out to 4.12 Å, and opposed in all of the Eu–Eu pairs at 5.83 Å and in all at 7.14 Å. The spins form alternating (011) layers, 4.8 Å apart. The pairs that Se bridges at over 140° are Eu–Se–Eu at 5.83 Å (180°), all opposed.", "This is the lowest state found from eight collinear starts. The list's distances and energies, per Eu, are from rougher runs with fewer k-points, on the structure relaxed from parallel spins. With the full k-points, and relaxed only where that promised a gain, this state lies 5.8 meV per Eu below parallel spins. Relaxing this order promised next to no gain, so its structure is the one to which the parallel start relaxed. The list leaves out further states, from 0.0 up."]}}